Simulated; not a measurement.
{"formula": "KCuUS3", "space_group": "Cmcm", "property": "surface energy and band edges", "of": {"face": "(0 2 1)", "terminations": ["K, with S (out of CuS2) at 0.47 Å and U at 1.53 Å beneath it as cut", "CuS (out of CuS2), with S at 1.09 Å beneath it as cut"]}, "method": {"name": "r²SCAN on a slab", "program": "dft"}, "notes": ["The cut isn't flat, but goes round some atoms.", "The cut breaks 14.1 K–S (3.23 to 3.67 Å), 2.0 Cu–S (2.29 Å) and 2.0 U–S (2.73 Å) bonds per nm², besides 4.0 Cu–U (3.30 Å) contacts, for the two new faces together.", "The slab's two sides differ, so its energy and stress are their means, and any pair of numbers is in the order of the terminations.", "The slab is bare and stoichiometric. A learned potential (PET-OMat) chose its cut.", "The values leave out spin–orbit coupling.", "The remaining notes are on the crystal's structure and ground state.", "A partly filled 5f shell has several states in r²SCAN, and a calculation can end in one that is up to 0.1 eV per atom above the lowest, with another gap and another ranking of the magnetic orders.", "The ground state's moments on uranium are the spins alone, without the orbital moments that spin–orbit coupling brings. The real moments on uranium, and their order, may be quite different, or they may vanish.", "r²SCAN puts the filled 5f levels of uranium too high and the empty ones too low, so the real gap may be much wider than r²SCAN's.", "With spin–orbit coupling a gap in r²SCAN is usually too narrow, so it needn't be nearer the real one than the gap without.", "r²SCAN can choose the wrong magnetic order, or give one to a crystal that really has none."], "caution": "Some of these results are doubtful; see the notes after them.", "values": {"mean_surface_energy_J_per_m2": null, "ionisation_energy_eV": null, "electron_affinity_eV": null}, "structure": {"cell": {"a": 3.978, "b": 13.945, "c": 10.383}, "sites": [["K", "4c", 0, 0.2572, 0.25], ["Cu", "4c", 0, 0.5341, 0.25], ["U", "4a", 0, 0, 0], ["S", "4c", 0, 0.9396, 0.25], ["S", "8f", 0, 0.3754, 0.5659]], "relaxed_in": "r²SCAN", "starting_structure": "a measured one from the Crystallography Open Database", "slab": {"atoms": 36, "thickness_A": 17.4, "surface_cell": {"a": 3.98, "b": 12.66, "gamma": 81.0}}}, "ground_state": {"method": "r²SCAN", "program": "dft", "energy_above_hull_meV_per_atom": 0, "magnetic_order": "ferromagnetic", "kind_of_order_is_decided_in_this_method": false}, "notes_on_the_results": {"notes": ["Those differ slightly, which adds to the error of any difference between the runs, and can by itself fail a check.", "As cut, the slab has an electric field inside, from a polar cut or from charge that passes between its sides, and it wasn't relaxed. Another termination of this face needn't have one. Such a field tilts a slab's levels, and makes its energy depend on its thickness. So its figures are unreliable, and none is given as a value.", "The remaining notes are on the crystal's structure and ground state.", "The magnetic order is undecided, since the states that were compared may fill their orbitals differently."], "on_the_method": {"known_error": "None applies, since it gives no value."}}, "run_times": {"this_property": ["The learned potential PET-OMat, first guess at the structure, which DFT may not use (12 atoms): 10 s on 4 vCPUs (AMD EPYC).", "The learned potential PET-OMat, screening and relaxations of candidate slabs, 4 runs (at most 96 atoms): from 60 s (1 face) to 4.2 min (14 faces) on 16 vCPUs, summing to 7.3 min.", "r²SCAN relaxation in a fixed cell, 8 runs (spin-polarised, cell with vacuum): from 50 s (24 atoms, 18 k-points, 5 steps) to 7.8 min (60 atoms, 30 k-points, 5 steps) on 16 vCPUs (AMD EPYC), summing to 19 min.", "r²SCAN single point, 15 runs (spin-polarised): from 23 s (12 atoms, 144 k-points) to 12 min (36 atoms, 70 k-points, cell with vacuum) on 16 vCPUs (AMD EPYC), summing to 48 min.", "r²SCAN single point, 2 runs (spin-polarised): 51 s (12 atoms, 120 k-points) and 82 s (24 atoms, 10 k-points, cell with vacuum) on 4 vCPUs (AMD EPYC).", "r²SCAN single point with band energies, 2 runs (36 atoms, bands at 21 k-points, spin-polarised, cell with vacuum): 1.7 min (24 k-points) and 3.5 min (84 k-points) on 16 vCPUs (AMD EPYC).", "r²SCAN single point with band energies, 2 runs (12 atoms, bands at 1 k-point, spin-polarised): 22 s (24 k-points) and 40 s (96 k-points) on 4 vCPUs (AMD EPYC).", "HSE06 single point with band energies, 2 runs (12 atoms, 24 k-points, bands at 2 k-points, spin-polarised): 8.4 to 8.6 min each on 16 vCPUs (AMD EPYC).", "PBEsol+U single point, 2 runs (12 atoms, 12 k-points, spin-polarised): 14 to 22 s each on 4 vCPUs (AMD EPYC).", "PBEsol+U search for the lowest filling of the orbitals (12 atoms, 12 k-points, spin-polarised, light settings): 2.1 min on 4 vCPUs (AMD EPYC).", "HSE06 single point, with its SCF unconverged, 5 runs (spin-polarised, cell with vacuum): from 3.2 min (24 atoms, 10 k-points) to 15 min (36 atoms, 12 k-points) on 16 vCPUs (AMD EPYC), summing to 40 min.", "HSE06 single point, unfinished (36 atoms, 12 k-points, spin-polarised, cell with vacuum): 6.3 h on 16 vCPUs (AMD EPYC).", "r²SCAN relaxation in a fixed cell, with its SCF unconverged (72 atoms, 6 k-points, spin-polarised, cell with vacuum): 23 min on 16 vCPUs (AMD EPYC).", "r²SCAN relaxation in a fixed cell, 2 runs (spin-polarised, cell with vacuum): 88 min (108 atoms, 12 k-points, 5 steps) and 4.2 h (72 atoms, 6 k-points, 10 steps) on 32 vCPUs (AMD EPYC).", "r²SCAN relaxation in a fixed cell (72 atoms, 12 k-points, spin-polarised, cell with vacuum, 4 steps): 46 min on 16 vCPUs (AMD EPYC).", "r²SCAN single point (72 atoms, 24 k-points, spin-polarised, cell with vacuum): 25 min on 32 vCPUs (AMD EPYC).", "r²SCAN single point, unfinished (108 atoms, 24 k-points, spin-polarised, cell with vacuum): 6.3 h on 32 vCPUs (AMD EPYC).", "Together these used 550 vCPU-hours.", "These runs were for 5 cuts of its faces together."]}}